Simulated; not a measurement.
{"formula": "Mg0.75Zn0.25Se", "space_group": "P6_3mc", "property": "random alloy", "of": {"alloy": "Mg1-xZnxSe", "x": 0.25}, "method": {"name": "r²SCAN+rVV10 on a special quasirandom cell of 96 atoms, at 0 K and without the entropy of mixing; the gap is HSE06's without spin–orbit coupling, self-consistent on one k-point, plus what a dense mesh adds in the end members, and with degenerate band edges averaged", "program": "The DFT code, and icet 4.0 for the arrangement", "known_error": "In our tests on 14 alloys of tetrahedral semiconductors, the gap (with spin–orbit coupling, where that was calculated) was on average 0.2 eV narrower than the measured one (mostly at low temperature); outside the nitrides the bowing was on average 0.1 eV off, and usually too small; and six alloys' interaction parameters lay on average 0.03 eV from those fitted to phase diagrams, usually above."}, "notes": ["The gap with spin–orbit coupling is HSE06's, less the 0.11 eV that the coupling takes from the end members' gaps in r²SCAN+rVV10, in proportion.", "The distances are means over each shared site's 4 nearest atoms.", "The formation energy is relative to hcp Mg, hcp Zn and trigonal Se."], "values": {"band_gap_eV": 3.34, "band_gap_with_spin_orbit_eV": 3.23, "gap_type": "direct", "valence_top_at": "Γ", "conduction_bottom_at": "Γ", "bowing_at_this_x_eV": 0.27, "end_members_gaps_in_this_structure_eV": {"MgSe": 3.68, "ZnSe": 2.52}, "mixing_energy_meV_per_atom": 10.0, "interaction_parameter_eV_per_shared_site": 0.107, "formation_energy_eV_per_atom": -1.287, "density_g_per_cm3": 3.75, "volume_Å3_per_atom": 25.12, "volume_above_vegards_law_percent": 0.0, "mean_nearest_neighbour_distances_Å": {"Mg–Se": 2.56, "Zn–Se": 2.47}}, "structure": {"cell": {"a": 4.151, "c": 6.736}, "sites": [[{"Mg": 0.75, "Zn": 0.25}, "2b", "1/3", "2/3", 0], ["Se", "2b", "1/3", "2/3", 0.3772]], "relaxed_in": "r²SCAN+rVV10", "starting_structure": "one between the relaxed MgSe and ZnSe, both begun in the structure of MgSe, which is a calculated one from the Materials Project"}, "ground_state": {"method": "r²SCAN+rVV10", "program": "dft", "energy_above_hull_meV_per_atom": 25}, "notes_on_the_results": {"notes": ["Among measured and predicted phases the hull is of MgSe (Fm-3m) and ZnSe (F-43m), and lies 15 meV per atom below the end members in this structure, from which the mixing energy is taken.", "The structure is the supercell's average, in MgSe's symmetry, and the atoms lie up to 0.15 Å from its sites. A learned potential took the relaxation's first steps, and DFT finished it.", "Another structure of this formula, one from Alexandria in space group P-43m, lies 6 meV per atom above the crystal."]}, "run_times": {"this_property": ["r²SCAN+rVV10 single point, 6 runs (4 atoms): from 5 s (144 k-points, spin-polarised) to 19 s (486 k-points) on 4 vCPUs, summing to 54 s.", "r²SCAN+rVV10 relaxation, 2 runs (4 atoms, 144 k-points, 4 steps): 5 to 7 s each on 4 vCPUs (AMD EPYC).", "r²SCAN+rVV10 relaxation (96 atoms, 2×2×2 k-mesh, 3 steps): 2.1 min on 16 vCPUs (AMD EPYC).", "r²SCAN+rVV10 single point with band energies, 6 runs (4 atoms): from 5 s (144 k-points, bands at 3 k-points) to 9 s (144 k-points, bands at 88 k-points) on 4 vCPUs, summing to 40 s.", "r²SCAN+rVV10 single point with band energies (96 atoms, 1 k-point, bands at 1 k-point): 26 s on 16 vCPUs (AMD EPYC).", "The learned potential PET-MAD, first guess at the structure, which DFT may not use (4 atoms): 16 s on 4 vCPUs (AMD EPYC).", "The learned potential PET-MAD, relaxations of the shaken end members, with the choice of their supercell (96 atoms): 31 s on 4 vCPUs (Intel Xeon).", "HSE06 single point with band energies, 4 runs (4 atoms, bands at 2 k-points): from 12 s (24 k-points) to 16 s (144 k-points) on 16 vCPUs (AMD EPYC), summing to 54 s.", "icet and the learned potential PET-MAD, search for a special quasirandom structure, and its relaxation to start DFT from (96 atoms): 33 s on 4 vCPUs (AMD EPYC).", "r²SCAN+rVV10+SOC single point with band energies, 2 runs (4 atoms, 24 k-points, bands at 2 k-points): 10 to 11 s each on 4 vCPUs (AMD EPYC).", "HSE06 single point with unfolded bands (96 atoms, 1 k-point, bands at 1 k-point): 14 min on 32 vCPUs (AMD EPYC).", "Together these used 8.4 vCPU-hours.", "Its runs, timed or not, include those on its pure end members."]}}